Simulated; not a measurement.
{"material": "amorphous In₀.₆Si₀.₄O₁.₇ on 4H-SiC", "family": "amorphous insulators on GaN and silicon carbide", "design": {"channel": "4H-SiC", "host": "In", "guest": "Si", "share": 0.4, "nitrogen": 0}, "what": "one periodic stack of amorphous In₀.₆Si₀.₄O₁.₇ and 4H-SiC(0001), with two interfaces", "formula": "In24C120H24O80Si136", "method": "Quenched from the melt with the learned potential PET-MAD, and partly relaxed in r²SCAN with the channel's inner planes held. The barriers use this stack's line-up, HSE06 edges for the channel, and dielectric-dependent PBE0 edges for the vibrating glass. The channel is two mirrored halves, whose backs are capped with hydrogen and face each other across a gap.", "check_against_measurements": {"summary": "Barriers for holes were compared with 18 photoemission values from three groups, mostly of simple oxides on GaN. A change of insulator within one group's values was 0.63 eV off, against 1.03 eV for predicting no change, but among the metal oxides alone it was hardly better than predicting no change. Barriers for electrons failed the same check (1.6 eV off, no better than no change), and oxynitrides, the interface's own dipole and the other properties are unchecked.", "properties": {"barrier for holes": {"bar": "missed, with an error in a change of 0.63 eV, where 0.5 was allowed and predicting no change gives 1.03", "least_change_taken_as_resolved": "0.65 eV"}}, "failed": {"barrier for electrons": "an error in a change of 1.63 eV, against a bar of 0.50 and 1.60 for predicting no change"}}, "known_limit": "Against 12 measured cases on GaN and SiC, ten of this method's conduction edges were within about 0.8 eV, as often high as low. MgO's was about 3 eV too low, and that of an oxide of Al and Ti 1.5 eV too high. So a change in the barrier for electrons between insulators was no better than predicting none.", "caveats": ["By our own rule, a cell is partly crystallised if its cations' strongest Bragg peak is over half a perfect crystal's. Glassy ones have 0.15 to 0.4 of it, and some lie between.", "The hybrid's gaps of these glasses can miss those of real films by about 2 eV either way. Silica's is 9.9 eV against a measured 8.9 (Afanas'ev and Stesmans, 2000), and MgO's barriers on GaN are 2.3 eV for holes and 0.1 for electrons, against a measured 1.2 and 2.8 (Supardan and colleagues, 2019)."], "quench_ps": 14.1, "partly_crystallised": false, "strongest_bragg_peak_of_the_cations": 0.246, "barriers_ev": {"electrons": -0.967, "holes": 2.409}, "r2scan_gap_at_one_k_point_ev": 1.68, "largest_force_left_ev_angstrom": 0.103, "structure_from_learned_potential": {"lattice_angstrom": [[9.228, 5.328, 0.0], [-9.228, 5.328, 0.0], [0.0, 0.0, 45.792]], "sites_fractional": [["Si", 0.0005, 0.5021, 0.5971], ["Si", 0.1549, 0.8237, 0.5986], ["Si", 0.0023, 0.9991, 0.6013], ["Si", 0.1657, 0.3304, 0.6015], ["Si", 0.3314, 0.6703, 0.5989], ["Si", 0.3391, 0.1633, 0.5987], ["Si", 0.4965, 0.4966, 0.6005], ["Si", 0.665, 0.8328, 0.6001], ["Si", 0.4994, 0.0002, 0.5973], ["Si", 0.6706, 0.3341, 0.5976], ["Si", 0.8286, 0.6627, 0.5971], ["Si", 0.8291, 0.1711, 0.5986], ["C", 0.1662, 0.6665, 0.5836], ["C", 0.3275, 0.9927, 0.5851], ["C", 0.1698, 0.1655, 0.5865], ["C", 0.3306, 0.4999, 0.5866], ["C", 0.5009, 0.8336, 0.5849], ["C", 0.5015, 0.333, 0.5851], ["C", 0.6624, 0.6653, 0.5857], ["C", 0.8342, 0.0023, 0.5872], ["C", 0.665, 0.1662, 0.5833], ["C", 0.8335, 0.4996, 0.583], ["C", 0.9953, 0.8331, 0.5845], ["C", 0.0005, 0.3331, 0.5856], ["Si", 0.1668, 0.6668, 0.5431], ["Si", 0.3316, 0.9984, 0.5437], ["Si", 0.1672, 0.1665, 0.5446], ["Si", 0.3324, 0.4996, 0.5446], ["Si", 0.5004, 0.8331, 0.5437], ["Si", 0.5001, 0.3335, 0.5438], ["Si", 0.6655, 0.6664, 0.5441], ["Si", 0.8337, 0.0003, 0.5446], ["Si", 0.6667, 0.1667, 0.5429], ["Si", 0.8332, 0.4998, 0.5428], ["Si", 0.9994, 0.834, 0.5436], ["Si", 0.0005, 0.3333, 0.544], ["C", 0.1667, 0.5, 0.5298], ["C", 0.3333, 0.8333, 0.5298], ["C", 0.1667, 1.0, 0.5298], ["C", 0.3333, 0.3333, 0.5298], ["C", 0.5, 0.6667, 0.5298], ["C", 0.5, 0.1667, 0.5298], ["C", 0.6667, 0.5, 0.5298], ["C", 0.8333, 0.8333, 0.5298], ["C", 0.6667, 1.0, 0.5298], ["C", 0.8333, 0.3333, 0.5298], ["C", 0.0, 0.6667, 0.5298], ["C", 0.0, 0.1667, 0.5298], ["Si", 0.1667, 0.5, 0.4885], ["Si", 0.3333, 0.8333, 0.4885], ["Si", 0.1667, 1.0, 0.4885], ["Si", 0.3333, 0.3333, 0.4885], ["Si", 0.5, 0.6667, 0.4885], ["Si", 0.5, 0.1667, 0.4885], ["Si", 0.6667, 0.5, 0.4885], ["Si", 0.8333, 0.8333, 0.4885], ["Si", 0.6667, 1.0, 0.4885], ["Si", 0.8333, 0.3333, 0.4885], ["Si", 0.0, 0.6667, 0.4885], ["Si", 0.0, 0.1667, 0.4885], ["C", 0.1667, 0.6667, 0.4747], ["C", 0.3333, 0.0, 0.4747], ["C", 0.1667, 0.1667, 0.4747], ["C", 0.3333, 0.5, 0.4747], ["C", 0.5, 0.8333, 0.4747], ["C", 0.5, 0.3333, 0.4747], ["C", 0.6667, 0.6667, 0.4747], ["C", 0.8333, 0.0, 0.4747], ["C", 0.6667, 0.1667, 0.4747], ["C", 0.8333, 0.5, 0.4747], ["C", 0.0, 0.8333, 0.4747], ["C", 0.0, 0.3333, 0.4747], ["Si", 0.1667, 0.6667, 0.4335], ["Si", 0.3333, 0.0, 0.4335], ["Si", 0.1667, 0.1667, 0.4335], ["Si", 0.3333, 0.5, 0.4335], ["Si", 0.5, 0.8333, 0.4335], ["Si", 0.5, 0.3333, 0.4335], ["Si", 0.6667, 0.6667, 0.4335], ["Si", 0.8333, 0.0, 0.4335], ["Si", 0.6667, 0.1667, 0.4335], ["Si", 0.8333, 0.5, 0.4335], ["Si", 0.0, 0.8333, 0.4335], ["Si", 0.0, 0.3333, 0.4335], ["C", 1.0, 0.5, 0.4199], ["C", 0.1667, 0.8333, 0.4199], ["C", 0.0, 0.0, 0.4199], ["C", 0.1667, 0.3333, 0.4199], ["C", 0.3333, 0.6667, 0.4199], ["C", 0.3333, 0.1667, 0.4199], ["C", 0.5, 0.5, 0.4199], ["C", 0.6667, 0.8333, 0.4199], ["C", 0.5, 1.0, 0.4199], ["C", 0.6667, 0.3333, 0.4199], ["C", 0.8333, 0.6667, 0.4199], ["C", 0.8333, 0.1667, 0.4199], ["Si", 1.0, 0.5, 0.3785], ["Si", 0.1667, 0.8333, 0.3785], ["Si", 0.0, 0.0, 0.3785], ["Si", 0.1667, 0.3333, 0.3785], ["Si", 0.3333, 0.6667, 0.3785], ["Si", 0.3333, 0.1667, 0.3785], ["Si", 0.5, 0.5, 0.3785], ["Si", 0.6667, 0.8333, 0.3785], ["Si", 0.5, 1.0, 0.3785], ["Si", 0.6667, 0.3333, 0.3785], ["Si", 0.8333, 0.6667, 0.3785], ["Si", 0.8333, 0.1667, 0.3785], ["C", 0.1667, 0.6667, 0.3647], ["C", 0.3333, 0.0, 0.3647], ["C", 0.1667, 0.1667, 0.3647], ["C", 0.3333, 0.5, 0.3647], ["C", 0.5, 0.8333, 0.3647], ["C", 0.5, 0.3333, 0.3647], ["C", 0.6667, 0.6667, 0.3647], ["C", 0.8333, 0.0, 0.3647], ["C", 0.6667, 0.1667, 0.3647], ["C", 0.8333, 0.5, 0.3647], ["C", 0.0, 0.8333, 0.3647], ["C", 0.0, 0.3333, 0.3647], ["H", 0.1667, 0.6667, 0.3414], ["H", 0.3333, 0.0, 0.3414], ["H", 0.1667, 0.1667, 0.3414], ["H", 0.3333, 0.5, 0.3414], ["H", 0.5, 0.8333, 0.3414], ["H", 0.5, 0.3333, 0.3414], ["H", 0.6667, 0.6667, 0.3414], ["H", 0.8333, 0.0, 0.3414], ["H", 0.6667, 0.1667, 0.3414], ["H", 0.8333, 0.5, 0.3414], ["H", 0.0, 0.8333, 0.3414], ["H", 0.0, 0.3333, 0.3414], ["Si", 0.001, 0.5069, 0.9991], ["Si", 0.1677, 0.8368, 0.9988], ["Si", 0.0007, 0.9998, 0.9986], ["Si", 0.1685, 0.3371, 0.9976], ["Si", 0.3311, 0.6684, 0.9997], ["Si", 0.3327, 0.1669, 0.0078], ["Si", 0.4969, 0.4998, 0.0008], ["Si", 0.6619, 0.8309, 0.9986], ["Si", 0.5032, 0.0042, 0.9986], ["Si", 0.6681, 0.3356, 0.9999], ["Si", 0.8359, 0.6732, 0.0004], ["Si", 0.8353, 0.1672, 0.9983], ["C", 0.1665, 0.6699, 0.0137], ["C", 0.3358, 0.0017, 0.0141], ["C", 0.1663, 0.1697, 0.0134], ["C", 0.3318, 0.5012, 0.0135], ["C", 0.4988, 0.8356, 0.0132], ["C", 0.5013, 0.3346, 0.0142], ["C", 0.6642, 0.6667, 0.0137], ["C", 0.8322, 0.9993, 0.0123], ["C", 0.6697, 0.1696, 0.0128], ["C", 0.8328, 0.5022, 0.0136], ["C", 0.0031, 0.8374, 0.0139], ["C", 0.0012, 0.336, 0.012], ["Si", 0.1662, 0.6669, 0.0547], ["Si", 0.3337, 0.9993, 0.0556], ["Si", 0.1658, 0.1672, 0.0553], ["Si", 0.3327, 0.5006, 0.0547], ["Si", 0.5001, 0.8338, 0.0544], ["Si", 0.501, 0.3341, 0.0559], ["Si", 0.6662, 0.6673, 0.0548], ["Si", 0.8326, 0.9993, 0.0541], ["Si", 0.6679, 0.1671, 0.0544], ["Si", 0.8338, 0.5004, 0.0547], ["Si", 0.0004, 0.8338, 0.0547], ["Si", 0.0003, 0.3342, 0.054], ["C", 0.1667, 0.5, 0.0686], ["C", 0.3333, 0.8333, 0.0686], ["C", 0.1667, 1.0, 0.0686], ["C", 0.3333, 0.3333, 0.0686], ["C", 0.5, 0.6667, 0.0686], ["C", 0.5, 0.1667, 0.0686], ["C", 0.6667, 0.5, 0.0686], ["C", 0.8333, 0.8333, 0.0686], ["C", 0.6667, 1.0, 0.0686], ["C", 0.8333, 0.3333, 0.0686], ["C", 0.0, 0.6667, 0.0686], ["C", 0.0, 0.1667, 0.0686], ["Si", 0.1667, 0.5, 0.11], ["Si", 0.3333, 0.8333, 0.11], ["Si", 0.1667, 1.0, 0.11], ["Si", 0.3333, 0.3333, 0.11], ["Si", 0.5, 0.6667, 0.11], ["Si", 0.5, 0.1667, 0.11], ["Si", 0.6667, 0.5, 0.11], ["Si", 0.8333, 0.8333, 0.11], ["Si", 0.6667, 1.0, 0.11], ["Si", 0.8333, 0.3333, 0.11], ["Si", 0.0, 0.6667, 0.11], ["Si", 0.0, 0.1667, 0.11], ["C", 0.1667, 0.6667, 0.1237], ["C", 0.3333, 0.0, 0.1237], ["C", 0.1667, 0.1667, 0.1237], ["C", 0.3333, 0.5, 0.1237], ["C", 0.5, 0.8333, 0.1237], ["C", 0.5, 0.3333, 0.1237], ["C", 0.6667, 0.6667, 0.1237], ["C", 0.8333, 0.0, 0.1237], ["C", 0.6667, 0.1667, 0.1237], ["C", 0.8333, 0.5, 0.1237], ["C", 0.0, 0.8333, 0.1237], ["C", 0.0, 0.3333, 0.1237], ["Si", 0.1667, 0.6667, 0.165], ["Si", 0.3333, 0.0, 0.165], ["Si", 0.1667, 0.1667, 0.165], ["Si", 0.3333, 0.5, 0.165], ["Si", 0.5, 0.8333, 0.165], ["Si", 0.5, 0.3333, 0.165], ["Si", 0.6667, 0.6667, 0.165], ["Si", 0.8333, 0.0, 0.165], ["Si", 0.6667, 0.1667, 0.165], ["Si", 0.8333, 0.5, 0.165], ["Si", 0.0, 0.8333, 0.165], ["Si", 0.0, 0.3333, 0.165], ["C", 1.0, 0.5, 0.1786], ["C", 0.1667, 0.8333, 0.1786], ["C", 0.0, 0.0, 0.1786], ["C", 0.1667, 0.3333, 0.1786], ["C", 0.3333, 0.6667, 0.1786], ["C", 0.3333, 0.1667, 0.1786], ["C", 0.5, 0.5, 0.1786], ["C", 0.6667, 0.8333, 0.1786], ["C", 0.5, 1.0, 0.1786], ["C", 0.6667, 0.3333, 0.1786], ["C", 0.8333, 0.6667, 0.1786], ["C", 0.8333, 0.1667, 0.1786], ["Si", 1.0, 0.5, 0.2199], ["Si", 0.1667, 0.8333, 0.2199], ["Si", 0.0, 0.0, 0.2199], ["Si", 0.1667, 0.3333, 0.2199], ["Si", 0.3333, 0.6667, 0.2199], ["Si", 0.3333, 0.1667, 0.2199], ["Si", 0.5, 0.5, 0.2199], ["Si", 0.6667, 0.8333, 0.2199], ["Si", 0.5, 1.0, 0.2199], ["Si", 0.6667, 0.3333, 0.2199], ["Si", 0.8333, 0.6667, 0.2199], ["Si", 0.8333, 0.1667, 0.2199], ["C", 0.1667, 0.6667, 0.2337], ["C", 0.3333, 0.0, 0.2337], ["C", 0.1667, 0.1667, 0.2337], ["C", 0.3333, 0.5, 0.2337], ["C", 0.5, 0.8333, 0.2337], ["C", 0.5, 0.3333, 0.2337], ["C", 0.6667, 0.6667, 0.2337], ["C", 0.8333, 0.0, 0.2337], ["C", 0.6667, 0.1667, 0.2337], ["C", 0.8333, 0.5, 0.2337], ["C", 0.0, 0.8333, 0.2337], ["C", 0.0, 0.3333, 0.2337], ["H", 0.1667, 0.6667, 0.2571], ["H", 0.3333, 0.0, 0.2571], ["H", 0.1667, 0.1667, 0.2571], ["H", 0.3333, 0.5, 0.2571], ["H", 0.5, 0.8333, 0.2571], ["H", 0.5, 0.3333, 0.2571], ["H", 0.6667, 0.6667, 0.2571], ["H", 0.8333, 0.0, 0.2571], ["H", 0.6667, 0.1667, 0.2571], ["H", 0.8333, 0.5, 0.2571], ["H", 0.0, 0.8333, 0.2571], ["H", 0.0, 0.3333, 0.2571], ["Si", 0.5458, 0.0465, 0.8781], ["In", 0.4519, 0.8585, 0.7645], ["In", 0.1585, 0.8187, 0.877], ["O", 0.2761, 0.2395, 0.8673], ["O", 0.0166, 0.0128, 0.9641], ["In", 0.403, 0.345, 0.6684], ["Si", 0.5546, 0.6385, 0.8235], ["O", 0.981, 0.3839, 0.9175], ["In", 0.0032, 0.1545, 0.804], ["O", 0.8986, 0.3947, 0.8554], ["O", 0.8473, 0.4765, 0.6734], ["O", 0.5638, 0.5526, 0.7447], ["O", 0.9227, 0.5821, 0.7329], ["O", 0.5045, 0.737, 0.8037], ["Si", 0.6711, 0.208, 0.7759], ["O", 0.1849, 0.8527, 0.9643], ["O", 0.7677, 0.9807, 0.6846], ["O", 0.6605, 0.8333, 0.6359], ["O", 0.4773, 0.7848, 0.6818], ["O", 0.7353, 0.1996, 0.7433], ["O", 0.5048, 0.0137, 0.9635], ["Si", 0.274, 0.9842, 0.753], ["O", 0.3607, 0.2846, 0.8133], ["O", 0.2333, 0.7058, 0.8504], ["O", 0.5059, 0.0144, 0.6324], ["O", 0.6149, 0.1744, 0.8522], ["O", 0.3679, 0.1563, 0.6346], ["O", 0.4866, 0.4789, 0.9653], ["O", 0.0321, 0.1713, 0.8916], ["O", 0.0616, 0.0969, 0.6973], ["O", 0.972, 0.7403, 0.7833], ["In", 0.9764, 0.1569, 0.6617], ["Si", 0.3214, 0.7516, 0.6664], ["O", 0.999, 0.5203, 0.6325], ["Si", 0.9613, 0.6393, 0.6496], ["O", 0.5711, 0.2738, 0.7644], ["Si", 0.9747, 0.7401, 0.748], ["In", 0.0076, 0.4833, 0.7051], ["O", 0.2655, 0.5004, 0.895], ["In", 0.3939, 0.6937, 0.8732], ["O", 0.134, 0.5431, 0.7889], ["Si", 0.1121, 0.099, 0.8723], ["O", 0.8275, 0.4964, 0.9186], ["O", 0.8539, 0.7778, 0.735], ["In", 0.6613, 0.9418, 0.823], ["O", 0.7734, 0.9111, 0.9125], ["In", 0.4508, 0.6086, 0.7151], ["O", 0.8198, 0.9141, 0.7979], ["O", 0.8881, 0.2765, 0.6843], ["O", 0.1293, 0.8696, 0.734], ["In", 0.1268, 0.9534, 0.6801], ["O", 0.1907, 0.6335, 0.6847], ["O", 0.1149, 0.7914, 0.6336], ["In", 0.7617, 0.5958, 0.7027], ["In", 0.7509, 0.2629, 0.9337], ["In", 0.7007, 0.7439, 0.7671], ["O", 0.1026, 0.9674, 0.8904], ["In", 0.8893, 0.8162, 0.8285], ["O", 0.645, 0.8175, 0.9631], ["In", 0.3368, 0.5072, 0.9372], ["O", 0.6584, 0.3404, 0.964], ["O", 0.5773, 0.3966, 0.6987], ["O", 0.8347, 0.1465, 0.8316], ["O", 0.0354, 0.0386, 0.8398], ["O", 0.9994, 0.5225, 0.9637], ["In", 0.6833, 0.5389, 0.9405], ["In", 0.3404, 0.856, 0.9373], ["In", 0.0596, 0.3732, 0.8749], ["O", 0.4193, 0.5211, 0.8439], ["O", 0.4926, 0.4898, 0.6355], ["Si", 0.3025, 0.3416, 0.8387], ["O", 0.3247, 0.6641, 0.9641], ["Si", 0.627, 0.7965, 0.9274], ["O", 0.3268, 0.6524, 0.7457], ["O", 0.3033, 0.401, 0.7005], ["O", 0.6871, 0.3303, 0.6327], ["Si", 0.7776, 0.2647, 0.8367], ["O", 0.5423, 0.9096, 0.8605], ["O", 0.2813, 0.1401, 0.7534], ["O", 0.1751, 0.3359, 0.9621], ["O", 0.4758, 0.789, 0.9161], ["O", 0.6071, 0.1698, 0.6756], ["O", 0.8405, 0.6878, 0.9657], ["O", 0.3241, 0.9074, 0.6704], ["O", 0.0078, 0.0001, 0.6373], ["Si", 0.6451, 0.827, 0.6711], ["O", 0.6774, 0.7525, 0.8459], ["Si", 0.7727, 0.2925, 0.6594], ["O", 0.9755, 0.7354, 0.6799], ["In", 0.546, 0.2113, 0.7187], ["O", 0.1448, 0.332, 0.8332], ["O", 0.3546, 0.1322, 0.6853], ["In", 0.1245, 0.7041, 0.8098], ["O", 0.7656, 0.3121, 0.803], ["O", 0.4156, 0.9995, 0.7353], ["O", 0.381, 0.9724, 0.8926], ["O", 0.8231, 0.1916, 0.6348], ["O", 0.2779, 0.8916, 0.782], ["In", 0.9418, 0.0851, 0.9322], ["In", 0.1691, 0.2404, 0.7323], ["O", 0.9795, 0.1274, 0.7587], ["Si", 0.439, 0.0762, 0.6582], ["O", 0.83, 0.6472, 0.6324], ["In", 0.8066, 0.0562, 0.7287], ["O", 0.6253, 0.8596, 0.7422], ["O", 0.836, 0.1651, 0.9621], ["O", 0.6266, 0.5731, 0.8018], ["O", 0.6606, 0.1096, 0.9042], ["O", 0.3299, 0.6955, 0.634], ["O", 0.5757, 0.6263, 0.9183], ["O", 0.1583, 0.3149, 0.637], ["O", 0.596, 0.0427, 0.7896], ["O", 0.6411, 0.6881, 0.6866], ["In", 0.4615, 0.3827, 0.7756], ["O", 0.0062, 0.7324, 0.843], ["Si", 0.1995, 0.5029, 0.7618], ["Si", 0.9938, 0.5376, 0.9282], ["O", 0.2659, 0.3957, 0.7688], ["O", 0.083, 0.4043, 0.7366], ["O", 0.1283, 0.6836, 0.9143]]}, "structure_after_r2scan": {"lattice_angstrom": [[9.228, 5.328, 0.0], [-9.228, 5.328, 0.0], [0.0, 0.0, 45.792]], "sites_fractional": [["Si", 0.001, 0.5018, 0.5968], ["Si", 0.1561, 0.8242, 0.5982], ["Si", 0.0024, 0.9981, 0.6005], ["Si", 0.1655, 0.3296, 0.6012], ["Si", 0.3319, 0.6692, 0.5987], ["Si", 0.3389, 0.1622, 0.5984], ["Si", 0.4965, 0.4955, 0.6004], ["Si", 0.6653, 0.8316, 0.5998], ["Si", 0.4997, 0.9993, 0.5969], ["Si", 0.6704, 0.333, 0.5974], ["Si", 0.8288, 0.6619, 0.597], ["Si", 0.829, 0.1702, 0.5982], ["C", 0.1668, 0.6662, 0.5837], ["C", 0.328, 0.9924, 0.5849], ["C", 0.1699, 0.1649, 0.5864], ["C", 0.3307, 0.4991, 0.5867], ["C", 0.5012, 0.8327, 0.585], ["C", 0.5013, 0.332, 0.5853], ["C", 0.6628, 0.6644, 0.5857], ["C", 0.8341, 0.0014, 0.5872], ["C", 0.6649, 0.1654, 0.5833], ["C", 0.8333, 0.4988, 0.5831], ["C", 0.9955, 0.8321, 0.5844], ["C", 0.0003, 0.3327, 0.5856], ["Si", 0.1668, 0.6667, 0.5431], ["Si", 0.3315, 0.9981, 0.5435], ["Si", 0.1675, 0.1664, 0.5444], ["Si", 0.3325, 0.4995, 0.5445], ["Si", 0.5004, 0.8329, 0.5436], ["Si", 0.5002, 0.3334, 0.5438], ["Si", 0.6655, 0.6661, 0.544], ["Si", 0.8336, 0.0002, 0.5444], ["Si", 0.6667, 0.1666, 0.5428], ["Si", 0.8332, 0.4996, 0.5428], ["Si", 0.9994, 0.8336, 0.5435], ["Si", 0.0005, 0.3334, 0.5439], ["C", 0.1667, 0.5, 0.5298], ["C", 0.3333, 0.8333, 0.5298], ["C", 0.1667, 1.0, 0.5298], ["C", 0.3333, 0.3333, 0.5298], ["C", 0.5, 0.6667, 0.5298], ["C", 0.5, 0.1667, 0.5298], ["C", 0.6667, 0.5, 0.5298], ["C", 0.8333, 0.8333, 0.5298], ["C", 0.6667, 1.0, 0.5298], ["C", 0.8333, 0.3333, 0.5298], ["C", 0.0, 0.6667, 0.5298], ["C", 0.0, 0.1667, 0.5298], ["Si", 0.1667, 0.5, 0.4885], ["Si", 0.3333, 0.8333, 0.4885], ["Si", 0.1667, 1.0, 0.4885], ["Si", 0.3333, 0.3333, 0.4885], ["Si", 0.5, 0.6667, 0.4885], ["Si", 0.5, 0.1667, 0.4885], ["Si", 0.6667, 0.5, 0.4885], ["Si", 0.8333, 0.8333, 0.4885], ["Si", 0.6667, 1.0, 0.4885], ["Si", 0.8333, 0.3333, 0.4885], ["Si", 0.0, 0.6667, 0.4885], ["Si", 0.0, 0.1667, 0.4885], ["C", 0.1667, 0.6667, 0.4747], ["C", 0.3333, 0.0, 0.4747], ["C", 0.1667, 0.1667, 0.4747], ["C", 0.3333, 0.5, 0.4747], ["C", 0.5, 0.8333, 0.4747], ["C", 0.5, 0.3333, 0.4747], ["C", 0.6667, 0.6667, 0.4747], ["C", 0.8333, 0.0, 0.4747], ["C", 0.6667, 0.1667, 0.4747], ["C", 0.8333, 0.5, 0.4747], ["C", 0.0, 0.8333, 0.4747], ["C", 0.0, 0.3333, 0.4747], ["Si", 0.1667, 0.6667, 0.4335], ["Si", 0.3333, 0.0, 0.4335], ["Si", 0.1667, 0.1667, 0.4335], ["Si", 0.3333, 0.5, 0.4335], ["Si", 0.5, 0.8333, 0.4335], ["Si", 0.5, 0.3333, 0.4335], ["Si", 0.6667, 0.6667, 0.4335], ["Si", 0.8333, 0.0, 0.4335], ["Si", 0.6667, 0.1667, 0.4335], ["Si", 0.8333, 0.5, 0.4335], ["Si", 0.0, 0.8333, 0.4335], ["Si", 0.0, 0.3333, 0.4335], ["C", 1.0, 0.5, 0.4199], ["C", 0.1667, 0.8333, 0.4199], ["C", 0.0, 0.0, 0.4199], ["C", 0.1667, 0.3333, 0.4199], ["C", 0.3333, 0.6667, 0.4199], ["C", 0.3333, 0.1667, 0.4199], ["C", 0.5, 0.5, 0.4199], ["C", 0.6667, 0.8333, 0.4199], ["C", 0.5, 1.0, 0.4199], ["C", 0.6667, 0.3333, 0.4199], ["C", 0.8333, 0.6667, 0.4199], ["C", 0.8333, 0.1667, 0.4199], ["Si", 1.0, 0.5, 0.3785], ["Si", 0.1667, 0.8333, 0.3785], ["Si", 0.0, 0.0, 0.3785], ["Si", 0.1667, 0.3333, 0.3785], ["Si", 0.3333, 0.6667, 0.3785], ["Si", 0.3333, 0.1667, 0.3785], ["Si", 0.5, 0.5, 0.3785], ["Si", 0.6667, 0.8333, 0.3785], ["Si", 0.5, 1.0, 0.3785], ["Si", 0.6667, 0.3333, 0.3785], ["Si", 0.8333, 0.6667, 0.3785], ["Si", 0.8333, 0.1667, 0.3785], ["C", 0.1667, 0.6667, 0.3647], ["C", 0.3333, 0.0, 0.3647], ["C", 0.1667, 0.1667, 0.3647], ["C", 0.3333, 0.5, 0.3647], ["C", 0.5, 0.8333, 0.3647], ["C", 0.5, 0.3333, 0.3647], ["C", 0.6667, 0.6667, 0.3647], ["C", 0.8333, 0.0, 0.3647], ["C", 0.6667, 0.1667, 0.3647], ["C", 0.8333, 0.5, 0.3647], ["C", 0.0, 0.8333, 0.3647], ["C", 0.0, 0.3333, 0.3647], ["H", 0.1667, 0.6667, 0.3414], ["H", 0.3333, 0.0, 0.3414], ["H", 0.1667, 0.1667, 0.3414], ["H", 0.3333, 0.5, 0.3414], ["H", 0.5, 0.8333, 0.3414], ["H", 0.5, 0.3333, 0.3414], ["H", 0.6667, 0.6667, 0.3414], ["H", 0.8333, 0.0, 0.3414], ["H", 0.6667, 0.1667, 0.3414], ["H", 0.8333, 0.5, 0.3414], ["H", 0.0, 0.8333, 0.3414], ["H", 0.0, 0.3333, 0.3414], ["Si", 0.0007, 0.5046, 0.9992], ["Si", 0.1679, 0.8356, 0.9988], ["Si", 0.001, 0.9985, 0.9988], ["Si", 0.168, 0.3349, 0.9978], ["Si", 0.3313, 0.6669, 0.9999], ["Si", 0.3325, 0.166, 0.0075], ["Si", 0.4973, 0.4985, 0.0008], ["Si", 0.6625, 0.8298, 0.9989], ["Si", 0.5036, 0.0039, 0.9987], ["Si", 0.6675, 0.3343, 0.0002], ["Si", 0.836, 0.6717, 0.0002], ["Si", 0.8353, 0.1659, 0.9988], ["C", 0.1664, 0.6684, 0.0136], ["C", 0.3357, 0.001, 0.0139], ["C", 0.1661, 0.1683, 0.0135], ["C", 0.3321, 0.5001, 0.0134], ["C", 0.499, 0.8348, 0.013], ["C", 0.5008, 0.3335, 0.0143], ["C", 0.6648, 0.6658, 0.0136], ["C", 0.8323, 0.998, 0.0124], ["C", 0.6697, 0.1686, 0.0129], ["C", 0.8332, 0.5013, 0.0135], ["C", 0.003, 0.8359, 0.0137], ["C", 0.0012, 0.3349, 0.0121], ["Si", 0.166, 0.6667, 0.0546], ["Si", 0.3336, 0.9993, 0.0555], ["Si", 0.1659, 0.1669, 0.0554], ["Si", 0.3327, 0.5003, 0.0547], ["Si", 0.5001, 0.8337, 0.0544], ["Si", 0.5007, 0.3337, 0.056], ["Si", 0.6661, 0.6669, 0.0547], ["Si", 0.8326, 0.9989, 0.0542], ["Si", 0.6678, 0.1669, 0.0545], ["Si", 0.8338, 0.5001, 0.0547], ["Si", 0.0004, 0.8334, 0.0546], ["Si", 0.0004, 0.334, 0.0541], ["C", 0.1667, 0.5, 0.0686], ["C", 0.3333, 0.8333, 0.0686], ["C", 0.1667, 1.0, 0.0686], ["C", 0.3333, 0.3333, 0.0686], ["C", 0.5, 0.6667, 0.0686], ["C", 0.5, 0.1667, 0.0686], ["C", 0.6667, 0.5, 0.0686], ["C", 0.8333, 0.8333, 0.0686], ["C", 0.6667, 1.0, 0.0686], ["C", 0.8333, 0.3333, 0.0686], ["C", 0.0, 0.6667, 0.0686], ["C", 0.0, 0.1667, 0.0686], ["Si", 0.1667, 0.5, 0.11], ["Si", 0.3333, 0.8333, 0.11], ["Si", 0.1667, 1.0, 0.11], ["Si", 0.3333, 0.3333, 0.11], ["Si", 0.5, 0.6667, 0.11], ["Si", 0.5, 0.1667, 0.11], ["Si", 0.6667, 0.5, 0.11], ["Si", 0.8333, 0.8333, 0.11], ["Si", 0.6667, 1.0, 0.11], ["Si", 0.8333, 0.3333, 0.11], ["Si", 0.0, 0.6667, 0.11], ["Si", 0.0, 0.1667, 0.11], ["C", 0.1667, 0.6667, 0.1237], ["C", 0.3333, 0.0, 0.1237], ["C", 0.1667, 0.1667, 0.1237], ["C", 0.3333, 0.5, 0.1237], ["C", 0.5, 0.8333, 0.1237], ["C", 0.5, 0.3333, 0.1237], ["C", 0.6667, 0.6667, 0.1237], ["C", 0.8333, 0.0, 0.1237], ["C", 0.6667, 0.1667, 0.1237], ["C", 0.8333, 0.5, 0.1237], ["C", 0.0, 0.8333, 0.1237], ["C", 0.0, 0.3333, 0.1237], ["Si", 0.1667, 0.6667, 0.165], ["Si", 0.3333, 0.0, 0.165], ["Si", 0.1667, 0.1667, 0.165], ["Si", 0.3333, 0.5, 0.165], ["Si", 0.5, 0.8333, 0.165], ["Si", 0.5, 0.3333, 0.165], ["Si", 0.6667, 0.6667, 0.165], ["Si", 0.8333, 0.0, 0.165], ["Si", 0.6667, 0.1667, 0.165], ["Si", 0.8333, 0.5, 0.165], ["Si", 0.0, 0.8333, 0.165], ["Si", 0.0, 0.3333, 0.165], ["C", 1.0, 0.5, 0.1786], ["C", 0.1667, 0.8333, 0.1786], ["C", 0.0, 0.0, 0.1786], ["C", 0.1667, 0.3333, 0.1786], ["C", 0.3333, 0.6667, 0.1786], ["C", 0.3333, 0.1667, 0.1786], ["C", 0.5, 0.5, 0.1786], ["C", 0.6667, 0.8333, 0.1786], ["C", 0.5, 1.0, 0.1786], ["C", 0.6667, 0.3333, 0.1786], ["C", 0.8333, 0.6667, 0.1786], ["C", 0.8333, 0.1667, 0.1786], ["Si", 1.0, 0.5, 0.2199], ["Si", 0.1667, 0.8333, 0.2199], ["Si", 0.0, 0.0, 0.2199], ["Si", 0.1667, 0.3333, 0.2199], ["Si", 0.3333, 0.6667, 0.2199], ["Si", 0.3333, 0.1667, 0.2199], ["Si", 0.5, 0.5, 0.2199], ["Si", 0.6667, 0.8333, 0.2199], ["Si", 0.5, 1.0, 0.2199], ["Si", 0.6667, 0.3333, 0.2199], ["Si", 0.8333, 0.6667, 0.2199], ["Si", 0.8333, 0.1667, 0.2199], ["C", 0.1667, 0.6667, 0.2337], ["C", 0.3333, 0.0, 0.2337], ["C", 0.1667, 0.1667, 0.2337], ["C", 0.3333, 0.5, 0.2337], ["C", 0.5, 0.8333, 0.2337], ["C", 0.5, 0.3333, 0.2337], ["C", 0.6667, 0.6667, 0.2337], ["C", 0.8333, 0.0, 0.2337], ["C", 0.6667, 0.1667, 0.2337], ["C", 0.8333, 0.5, 0.2337], ["C", 0.0, 0.8333, 0.2337], ["C", 0.0, 0.3333, 0.2337], ["H", 0.1667, 0.6667, 0.2571], ["H", 0.3333, 0.0, 0.2571], ["H", 0.1667, 0.1667, 0.2571], ["H", 0.3333, 0.5, 0.2571], ["H", 0.5, 0.8333, 0.2571], ["H", 0.5, 0.3333, 0.2571], ["H", 0.6667, 0.6667, 0.2571], ["H", 0.8333, 0.0, 0.2571], ["H", 0.6667, 0.1667, 0.2571], ["H", 0.8333, 0.5, 0.2571], ["H", 0.0, 0.8333, 0.2571], ["H", 0.0, 0.3333, 0.2571], ["Si", 0.5536, 0.0406, 0.8778], ["In", 0.4542, 0.8529, 0.7649], ["In", 0.1658, 0.8142, 0.8774], ["O", 0.2814, 0.2352, 0.8678], ["O", 0.0175, 0.0106, 0.9641], ["In", 0.4085, 0.3419, 0.668], ["Si", 0.5643, 0.631, 0.8241], ["O", 0.9812, 0.3763, 0.9173], ["In", 0.0154, 0.1547, 0.8035], ["O", 0.9073, 0.3916, 0.8541], ["O", 0.8483, 0.4736, 0.6732], ["O", 0.5581, 0.545, 0.745], ["O", 0.9226, 0.5736, 0.7333], ["O", 0.5144, 0.7304, 0.8042], ["Si", 0.673, 0.2013, 0.7759], ["O", 0.1864, 0.8502, 0.9641], ["O", 0.7703, 0.9765, 0.6845], ["O", 0.6627, 0.8308, 0.6358], ["O", 0.4808, 0.7808, 0.6816], ["O", 0.7355, 0.192, 0.7432], ["O", 0.5076, 0.0148, 0.9634], ["Si", 0.2736, 0.9752, 0.7538], ["O", 0.3641, 0.279, 0.8138], ["O", 0.2424, 0.7014, 0.8507], ["O", 0.5059, 0.0122, 0.6321], ["O", 0.6226, 0.1659, 0.8512], ["O", 0.3654, 0.151, 0.6346], ["O", 0.4873, 0.4767, 0.9652], ["O", 0.0344, 0.1652, 0.8909], ["O", 0.0652, 0.0928, 0.6957], ["O", 0.9719, 0.7291, 0.7845], ["In", 0.9762, 0.156, 0.6611], ["Si", 0.3245, 0.7479, 0.6663], ["O", 0.001, 0.5214, 0.6324], ["Si", 0.962, 0.638, 0.6494], ["O", 0.5708, 0.2652, 0.7646], ["Si", 0.9741, 0.7301, 0.749], ["In", 0.0095, 0.4803, 0.7046], ["O", 0.2706, 0.4956, 0.8954], ["In", 0.4015, 0.6888, 0.874], ["O", 0.131, 0.533, 0.7884], ["Si", 0.1168, 0.094, 0.8721], ["O", 0.8271, 0.4886, 0.9187], ["O", 0.8529, 0.7673, 0.7361], ["In", 0.6723, 0.9367, 0.823], ["O", 0.779, 0.9126, 0.9133], ["In", 0.4508, 0.604, 0.7145], ["O", 0.8272, 0.909, 0.7971], ["O", 0.8875, 0.2736, 0.6842], ["O", 0.1288, 0.8581, 0.736], ["In", 0.1253, 0.9527, 0.6743], ["O", 0.1982, 0.6289, 0.6855], ["O", 0.1159, 0.794, 0.6338], ["In", 0.7649, 0.5916, 0.7025], ["In", 0.7459, 0.2547, 0.9349], ["In", 0.6973, 0.735, 0.7673], ["O", 0.1094, 0.9633, 0.8902], ["In", 0.9011, 0.8117, 0.8266], ["O", 0.6456, 0.815, 0.9634], ["In", 0.3371, 0.5032, 0.9381], ["O", 0.656, 0.337, 0.9642], ["O", 0.5812, 0.3918, 0.6989], ["O", 0.8446, 0.1438, 0.8304], ["O", 0.0442, 0.0352, 0.8391], ["O", 0.9989, 0.5162, 0.9636], ["In", 0.6843, 0.535, 0.9405], ["In", 0.3433, 0.8507, 0.9383], ["In", 0.0646, 0.3696, 0.8754], ["O", 0.4293, 0.5168, 0.8449], ["O", 0.4934, 0.4882, 0.6355], ["Si", 0.3092, 0.3382, 0.8394], ["O", 0.3251, 0.6613, 0.964], ["Si", 0.6321, 0.7957, 0.9278], ["O", 0.3307, 0.6448, 0.7468], ["O", 0.3082, 0.3943, 0.7007], ["O", 0.6865, 0.3286, 0.6328], ["Si", 0.7852, 0.2597, 0.836], ["O", 0.5535, 0.9033, 0.8607], ["O", 0.2807, 0.1317, 0.7539], ["O", 0.1737, 0.3316, 0.9622], ["O", 0.481, 0.7891, 0.9163], ["O", 0.6079, 0.1658, 0.6754], ["O", 0.8412, 0.6848, 0.9654], ["O", 0.3267, 0.9029, 0.6703], ["O", 0.009, 0.9981, 0.6369], ["Si", 0.6482, 0.823, 0.6707], ["O", 0.6915, 0.7463, 0.8454], ["Si", 0.772, 0.2894, 0.659], ["O", 0.9795, 0.7328, 0.68], ["In", 0.5449, 0.2033, 0.7186], ["O", 0.1532, 0.331, 0.8336], ["O", 0.3561, 0.1276, 0.6852], ["In", 0.1292, 0.6945, 0.8107], ["O", 0.7696, 0.3068, 0.8025], ["O", 0.4156, 0.9922, 0.7359], ["O", 0.3883, 0.9679, 0.8916], ["O", 0.8229, 0.1904, 0.6346], ["O", 0.2817, 0.8855, 0.7832], ["In", 0.9471, 0.0892, 0.9327], ["In", 0.1702, 0.2318, 0.7314], ["O", 0.9823, 0.1236, 0.7582], ["Si", 0.4397, 0.0721, 0.6579], ["O", 0.8316, 0.6475, 0.6325], ["In", 0.8073, 0.0496, 0.7286], ["O", 0.6265, 0.8539, 0.7423], ["O", 0.8359, 0.1627, 0.9626], ["O", 0.6284, 0.5613, 0.8016], ["O", 0.6684, 0.109, 0.9036], ["O", 0.3301, 0.692, 0.634], ["O", 0.5818, 0.6271, 0.9179], ["O", 0.1568, 0.3135, 0.6368], ["O", 0.6013, 0.0362, 0.7897], ["O", 0.6444, 0.6845, 0.6866], ["In", 0.4601, 0.3738, 0.7755], ["O", 0.015, 0.7293, 0.8435], ["Si", 0.1995, 0.4941, 0.7616], ["Si", 0.9931, 0.5296, 0.9282], ["O", 0.2608, 0.383, 0.7693], ["O", 0.0878, 0.4005, 0.7355], ["O", 0.1286, 0.6754, 0.9142]]}, "definitions": "The barrier for holes is the channel's valence edge less the insulator's, and that for electrons is the insulator's conduction edge less the channel's. By our own rule, the glass's valence edge passes over one filled level for every 20 anions, which in oxides usually puts it 0.2 to 0.7 eV under the highest, and with nitrogen can put it further. Its conduction edge passes over up to as many empty levels that are spread over fewer than ten atoms.", "run_times": ["r²SCAN and HSE06 on the channel's crystal (8 atoms): 8 s on 16 vCPUs (Intel Xeon).", "melt, quench and vibrations of the glass with PET-MAD, 6 runs (116 atoms): 1,939 to 2,180 s each on 4 vCPUs (AMD EPYC).", "r²SCAN relaxation of the glass in the DFT code, 6 runs (116 atoms): 152 to 757 s each on 16 vCPUs (AMD EPYC, Intel Xeon).", "levels of the glass in the DFT code, once with HSE06 and twice with dielectric-dependent PBE0, 6 runs (116 atoms): 244 to 493 s each on 16 vCPUs (AMD EPYC, Intel Xeon).", "melt and quench of the insulator on the channel with PET-MAD, 10 runs (288 atoms): 584 to 1,911 s each on 16 vCPUs (AMD EPYC, Intel Xeon).", "r²SCAN relaxation of the stack in the DFT code, 10 runs (384 atoms): 197 to 562 s each on 16 vCPUs (AMD EPYC, Intel Xeon)."]}